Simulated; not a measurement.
{"formula": "TmPd2Sn", "space_group": "Fm-3m", "property": "relaxed structure and formation energy", "method": {"name": "r²SCAN", "program": "our DFT code", "known_error": "On compounds of trivalent lanthanides with 4f in the core in our tests, it missed measured volumes by 1.5% and five formation enthalpies by 0.1 eV per atom on average. Its competing phases and elements may have used one too. Put on one zero, their energies agreed within 0.13 meV per atom in nine of ten, but about one magnetic run in fifty ended in another state."}, "notes": ["A learned potential took the relaxation's first steps, and DFT finished it. No distortion of lower symmetry was looked for, except any that an order of spins or orbitals brings, so the crystal may be unstable against one.", "The values with spin–orbit coupling rest on a further run, with no atom moved. All the others leave it out. The coupling's change in the states at the Fermi level is from a coarse mesh of k-points, which in our tests left it up to 0.06 per eV per atom off.", "The hull is built from a list of measured and predicted phases of these elements, in the same method. Most of those were relaxed by a learned potential and then loosely by DFT, which in a few left the potential's cell as it was.", "The states at the Fermi level are averaged over about 0.1 eV.", "Tm is calculated as trivalent, with its 4f electrons held in the core, so their moment and levels are left out. Its PAW file is pslibrary's, regenerated with an added f projector that was set by agreement with VASP.", "Its values with spin–orbit coupling are our DFT code's without it, plus the changes that VASP finds in r²SCAN, since our DFT code can't add it with our PAW files that hold 4f electrons in the core."], "values": {"formation_energy_eV_per_atom": -0.926, "energy_above_hull_meV_per_atom": 0, "band_gap_eV": 0.0, "states_at_fermi_level_per_eV_per_atom": 0.42, "unenhanced_sommerfeld_coefficient_mJ_per_K2_per_mol_of_atoms": 0.98, "density_g_per_cm3": 11.15, "volume_Å3_per_atom": 18.64, "magnetic_order_without_4f_moments": "none", "formation_energy_with_spin_orbit_eV_per_atom": -0.919, "band_gap_with_spin_orbit_eV": 0.0, "states_at_fermi_level_with_spin_orbit_per_eV_per_atom": 0.42, "dimensions_of_bonding": 3, "is_polar": false, "nearest_neighbours_Å": {"Pd–Sn": 2.89, "Tm–Pd": 2.89}, "neighbours": {"Tm": "8 Pd at 2.89 Å and 6 Sn at 3.34 Å", "Pd": "4 Tm at 2.89 Å, 4 Sn at 2.89 Å and 6 Pd at 3.34 Å", "Sn": "8 Pd at 2.89 Å and 6 Tm at 3.34 Å"}, "lowest_mixture_of_other_formulas": [{"formula": "TmPd3Sn", "space_group": "Cmcm", "share_of_atoms": 0.625, "formation_energy_eV_per_atom": -0.847, "structure_is_from": "Alexandria"}, {"formula": "TmPdSn", "space_group": "P-62m", "share_of_atoms": 0.375, "formation_energy_eV_per_atom": -0.971, "structure_is_from": "the Materials Project"}], "energy_above_that_mixture_meV_per_atom": -33}, "measured": ["Measured at an unlisted temperature: a = 6.740 Å (Malik et al., Physical Review B 31, 6971, 1985; COD 1522425). The relaxed volume is 2.6% smaller.", "Measured: band gap 0 eV (D0_3 (BiF3 type), a metal, no gap).", "Measured: volume 19.14 Å³/atom (diffraction)."], "structure": {"cell": {"a": 6.681}, "sites": [["Tm", "4a", 0, 0, 0], ["Pd", "8c", 0.25, 0.25, 0.25], ["Sn", "4b", 0.5, 0.5, 0.5]], "relaxed_in": "r²SCAN", "before_relaxation": {"source": "a measured one from the Crystallography Open Database", "space_group": "Fm-3m", "cell": {"a": 6.74}, "sites": [["Tm", "4a", 0, 0, 0], ["Pd", "8c", 0.25, 0.25, 0.25], ["Sn", "4b", 0.5, 0.5, 0.5]]}}, "notes_on_the_results": {"notes": ["The formation energy is relative to hcp Tm (with weak ferromagnetic 5d moments in r²SCAN; another order or stacking of that metal may lie slightly lower), fcc Pd (ferromagnetic in r²SCAN, unlike the real metal; the moments lower it by about 10 meV per atom) and grey Sn.", "Learned potentials relaxed some other structures of this formula and put them higher, and DFT didn't calculate them. The nearest is in space group Pnma, and is estimated to lie about 60 meV per atom higher.", "The relaxed crystal is itself among the listed phases, one from the Materials Project, and the Materials Project or the COD lists a sample in its space group.", "Formation energies here have false steps from one lanthanide to the next. The energy above the hull mostly cancels these steps. r²SCAN puts grey tin, the reference for Sn, about 0.1 eV per atom too far below white tin, the metal (against the real difference in Mehl et al., arXiv:2010.07168). So a metal's formation energy can be about 0.1 eV too high for each Sn atom, as our fit to measured intermetallics also finds, with a wide scatter. That changes its energy above the hull only where elemental Sn is a competing phase. These calculations overstate the lanthanides' contraction. In our r²SCAN tests against measured cells, insulators' volumes were typically 2% too large with Pr or Nd and 1 to 2% too small with Dy to Tm, against 0.5% too large with Y, La or Lu.", "No lower state came from starting with parallel spins."]}, "run_times": {"relaxation_and_ground_state": ["Our DFT code, r²SCAN single point, 4 runs (4 atoms): from 3 s (432 k-points, light settings) to 6 s (432 k-points, spin-polarised, light settings) on 4 vCPUs (AMD EPYC), summing to 19 s.", "Our DFT code, r²SCAN relaxation, 2 runs (4 atoms): 9 s (8×8×8 k-mesh, 5 steps) and 16 s (14×14×14 k-mesh, 4 steps) on 4 vCPUs (AMD EPYC).", "Our DFT code, r²SCAN single point with band energies (4 atoms, 9×9×9 k-mesh, bands at 108 k-points): 9 s on 4 vCPUs (AMD EPYC)."]}}